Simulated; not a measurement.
{"formula": "YPbSn", "space_group": "Cmcm", "property": "orbital make-up of the electronic states", "method": {"name": "r²SCAN, with Löwdin's projections of the states", "program": "our DFT code", "known_error": "In our tests on 61 crystals, our DFT code and VASP agreed within 0.05 eV on a centre and 1 point on a share nine times in ten, but another choice of orbitals often changes a share by 10 to 60% of itself, and typically moves a centre by 0.1 eV, or by 0.3 for an early metal's d and 0.7 for a metal's p."}, "notes": ["Our DFT code projects the states on free atoms' orbitals, made orthogonal by Löwdin's method, and our own script averages over energy, so counts and shares are approximate.", "A shell's centre is the mean energy of the middle 80% of its filled states, over all its element's atoms, and its marks are the means around their 10% and 90% points. Its count includes its share of the bonds, so a formally empty shell has one too.", "Energies are from the Fermi level, and states are counted down to −17 eV. A shell may have gaps between its marks, so its centre is a mean and needn't be a level. Weight in a distant band can pull a mark far out, and the centre too.", "Densities of states are of both spins, and are converged to about 5%, except beside narrow peaks and in dips. Those at the Fermi level are averaged over about 0.1 eV, so beside a steep edge they take in its tail.", "The rest of the states lies in shells that aren't named, such as most elements' outer s, or in no orbital, as between the atoms. Most metals' empty p shells aren't projected on, so their neighbours' counts and shares take in part of that weight.", "The d shell of Y is wide enough to take in part of the neighbours' states, so its weight in the filled states and at the Fermi level can be too high.", "These states are calculated without spin–orbit coupling, which would split Pb 6p and Sn 5p."], "caution": "The crystal's structure or ground state is in some doubt; see the notes after the results.", "structure": {"cell": {"a": 4.505, "b": 16.71, "c": 4.393}, "sites": [["Y", "4c", 0, 0.0957, 0.25], ["Pb", "4c", 0, 0.747, 0.25], ["Sn", "4c", 0, 0.4385, 0.25]], "relaxed_in": "r²SCAN", "starting_structure": "a calculated one from the Alexandria database"}, "values": {"filled_shells": {"Y 4d": {"electrons_per_atom": 2.1, "centre_eV": -2.0, "lower_mark_eV": -7.1, "upper_mark_eV": -0.3}, "Pb 6s": {"electrons_per_atom": 1.6, "centre_eV": -8.42, "lower_mark_eV": -10.6, "upper_mark_eV": -4.3}, "Pb 6p": {"electrons_per_atom": 2.5, "centre_eV": -2.41, "lower_mark_eV": -7.7, "upper_mark_eV": -0.5}, "Sn 5s": {"electrons_per_atom": 1.4, "centre_eV": -7.25, "lower_mark_eV": -9.2, "upper_mark_eV": -3.4}, "Sn 5p": {"electrons_per_atom": 2.7, "centre_eV": -2.42, "lower_mark_eV": -5.9, "upper_mark_eV": -0.9}}, "states_at_the_fermi_level_per_eV_per_atom": 0.42, "mean_states_per_eV_per_atom_in_ranges_from_the_fermi_level": {"−1.5 to 0 eV": 0.62, "−0.3 to 0 eV": 0.49, "0 to 0.3 eV": 0.43, "0 to 1.5 eV": 0.41}, "shares_at_the_fermi_level_percent": {"Y 4d": 43, "Pb 6p": 32, "Sn 5p": 16, "Pb 6s": 3, "Sn 5s": 3, "the rest": 3}, "states_at_the_fermi_level_per_eV_per_atom_of_its_element": {"Y 4d": 0.54, "Pb 6s": 0.042, "Pb 6p": 0.41, "Sn 5s": 0.039, "Sn 5p": 0.2}}, "ground_state": {"method": "r²SCAN", "program": "our DFT code", "energy_above_hull_meV_per_atom": 0, "magnetic_order": "none"}, "notes_on_the_results": {"notes": ["Within 1.5 eV of the Fermi level the density of states, per eV and atom and averaged over about 0.1 eV, is highest (0.84) at the lower end of that range. Within 1.5 eV of the Fermi level it is lowest (0.25) at +0.80 eV.", "The remaining notes are on the crystal's structure and ground state.", "Learned potentials relaxed some other structures of this formula and put them higher, and DFT didn't calculate them, so one may still be lower."]}, "run_times": {"this_property": ["Our DFT code, r²SCAN single point with density of states (6 atoms, 8×8×8 k-mesh, 15×15×15 k-mesh for the density of states): 51 s on 16 vCPUs (Intel Xeon)."]}}